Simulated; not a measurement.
{"formula": "Na2ZnSi2S6", "space_group": "Cc", "property": "spin–orbit splittings at the band edges", "method": {"name": "r²SCAN with spin–orbit coupling", "program": "dft", "known_error": "In our tests on 11 semiconductors with no atom heavier than tellurium, r²SCAN's split-off energies were typically 5% under the measured ones (in Carrier and Wei, arXiv:cond-mat/0403409), while its gaps are usually too narrow, and its spin splittings have had only one test against measurement (Sakano et al., arXiv:1205.3005)."}, "notes": ["The bands, and so the gap, were made self-consistent with spin–orbit coupling, with no atom moved.", "Coordinates of k are in the reciprocal axes of the conventional cell.", "The remaining notes are on the crystal's structure and ground state.", "The gap in r²SCAN is typically 20 to 30% too narrow, by our tests."], "values": {"r²SCAN_gap_without_the_coupling_eV": 3.67, "r²SCAN_gap_with_the_coupling_eV": 3.67, "valence_top_at": "Γ", "conduction_bottom_at": "near k = (0.15, 0, −0.29)", "valence_spin_splitting_meV": 0, "valence_spin_splitting_coefficient_α_eV_Å": "under 0.05", "conduction_spin_splitting_meV": 1}, "structure": {"cell": {"a": 7.268, "b": 12.15, "c": 11.339, "beta": 100.98}, "sites": [["Na", "4a", 0, 0.0073, 0], ["Na", "4a", 0.1123, 0.3, 0.6345], ["Zn", "4a", 0.1676, 0.2439, 0.2922], ["Si", "4a", 0.0407, 0.3599, 0.0178], ["Si", "4a", 0.3714, 0.0236, 0.7666], ["S", "4a", 0.1158, 0.054, 0.2745], ["S", "4a", 0.1165, 0.4316, 0.8584], ["S", "4a", 0.2905, 0.3304, 0.1389], ["S", "4a", 0.3654, 0.2778, 0.4775], ["S", "4a", 0.3745, 0.1883, 0.8167], ["S", "4a", 0.3967, -0.0005, 0.0802]], "relaxed_in": "r²SCAN", "starting_structure": "a guess, made by putting other elements into another crystal's structure, and relaxing or resizing it with learned potentials"}, "ground_state": {"method": "r²SCAN", "program": "dft", "energy_above_hull_meV_per_atom": 3, "magnetic_order": "none"}, "notes_on_the_results": {"notes": ["Without the coupling, neither edge is a threefold level that lies clear of the other bands, so no split-off energy is given.", "Spins at the valence edge: the band's two branches lie within 1 meV of each other. Near Γ they have no splitting that is linear in k, or one with a coefficient under 0.05 eV Å. The fit gives about 0.037, which is too small to be resolved here.", "Spins at the conduction edge: the band's two branches lie within 1 meV of each other. The edge lies 0.192 Å⁻¹ from Γ, where time reversal makes them meet, and 118 meV lower than the band there. That is more than the splitting, so the edge has been moved by something else, and no linear coefficient describes it."]}, "run_times": {"this_property": ["r²SCAN+SOC single point with band energies (22 atoms, 24 k-points, with a search for the band edges over many further k-points): 2.2 min on 16 vCPUs (Intel Xeon)."]}}